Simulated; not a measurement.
{"formula": "CuTiCoS4", "space_group": "Fd-3m", "property": "random alloy", "of": {"alloy": "Cu(Ti1-xCox)2S4", "x": 0.5}, "method": {"name": "r²SCAN on a special quasirandom cell of 56 atoms, at 0 K and without the entropy of mixing; the gap is HSE06's without spin–orbit coupling, from that cell's highest filled level to its lowest empty one", "program": "The DFT code, and icet 4.0 for the arrangement", "known_error": "In our tests on eight compounds of Cr, Fe, Co or Ni without moments, HSE06's gap was always wider than the measured one, by 0.5 to 2.3 eV, about as much as it lay above plain r²SCAN's."}, "notes": ["The gap is that of one small arrangement, whose outermost levels may lie on a few atoms, so it can differ in a larger cell.", "r²SCAN can choose the wrong magnetic order for an end member, or give one to a crystal that really has none.", "The distances are means over each shared site's 6 nearest atoms."], "structure": {"origin_choice": 2, "cell": {"a": 9.73}, "sites": [["Cu", "8a", 0.125, 0.125, 0.125], [{"Ti": 0.5, "Co": 0.5}, "16d", 0.5, 0.5, 0.5], ["S", "32e", 0.2578, 0.2578, 0.2578]], "relaxed_in": "r²SCAN", "starting_structure": "one between the relaxed CuTi2S4 and CuCo2S4, both begun in the structure of CuTi2S4, which is a measured one from the Crystallography Open Database"}, "values": {"band_gap_eV": 0.65, "mixing_energy_meV_per_atom": 13.7, "interaction_parameter_eV_per_shared_site": 0.192, "formation_energy_eV_per_atom": -0.924, "net_spin_moment_μB_per_atom": 0.0, "density_g_per_cm3": 4.31, "volume_Å3_per_atom": 16.45, "volume_above_vegards_law_percent": 0.8, "mean_nearest_neighbour_distances_Å": {"Ti–S": 2.43, "Co–S": 2.3}}, "ground_state": {"method": "r²SCAN", "program": "dft", "energy_above_hull_meV_per_atom": 14}, "notes_on_the_results": {"notes": ["The cell's spins were started in the ferromagnetic order that was found for CuTi2S4. No other start was tried, so a lower state may exist, and a real alloy's spins may be disordered. The mixing energy is taken from each end member's own lowest state, which for CuCo2S4 has no moments.", "The cell ended with next to no moment.", "The structure is the supercell's average, in CuTi2S4's symmetry, and the atoms lie up to 0.29 Å from its sites. A learned potential took the relaxation's first steps, and DFT finished it.", "The formation energy is relative to fcc Cu, ferromagnetic fcc Co (lower in r²SCAN than its usual form), ω-Ti (lower in r²SCAN than its usual form) and orthorhombic S₈.", "Another structure of this formula, one from the Materials Project in space group Imma, lies 18 meV per atom above the crystal."]}, "run_times": {"this_property": ["r²SCAN single point, 5 runs (14 atoms): from 8 s (6×6×6 k-mesh, light settings) to 17 s (7×7×7 k-mesh, spin-polarised) on 4 vCPUs (AMD EPYC), summing to 61 s.", "r²SCAN single point, 2 runs (spin-polarised, light settings): 19 s (14 atoms, 6×6×6 k-mesh) and 36 s (28 atoms, 108 k-points) on 16 vCPUs (AMD EPYC).", "r²SCAN relaxation (14 atoms, 6×6×6 k-mesh, spin-polarised, 5 steps): 9 s on 16 vCPUs (AMD EPYC).", "r²SCAN single point (28 atoms, 108 k-points, spin-polarised, light settings): 52 s on 16 vCPUs (AMD EPYC).", "r²SCAN single point with band energies (14 atoms, 7×7×7 k-mesh, bands at 45 k-points, spin-polarised): 13 s on 16 vCPUs (AMD EPYC).", "The learned potential PET-OMat, first guess at the structure, which DFT may not use (14 atoms): 9 s on 4 vCPUs (Intel Xeon).", "r²SCAN single point, 10 runs (14 atoms): from 7 s (6×6×6 k-mesh, light settings) to 15 s (6×6×6 k-mesh, spin-polarised, light settings) on 4 vCPUs (AMD EPYC), summing to 1.7 min.", "r²SCAN single point, 12 runs: from 6 s (14 atoms, 6×6×6 k-mesh, spin-polarised, light settings) to 2.8 min (56 atoms, 120 k-points) on 16 vCPUs, summing to 5.9 min.", "r²SCAN relaxation, 3 runs: from 5 s (14 atoms, 6×6×6 k-mesh, 5 steps) to 12 min (56 atoms, 4×4×4 k-mesh, spin-polarised, 7 steps) on 16 vCPUs (AMD EPYC), summing to 19 min.", "r²SCAN single point with band energies (14 atoms, 6×6×6 k-mesh, bands at 45 k-points): 11 s on 4 vCPUs (AMD EPYC).", "r²SCAN single point with band energies, 3 runs (56 atoms, 36 k-points): from 48 s (bands at 7 k-points) to 2.9 min (bands at 124 k-points) on 16 vCPUs (AMD EPYC), summing to 5.4 min.", "The learned potential PET-OMat, relaxations of the shaken end members, with the choice of their supercell (56 atoms): 37 s on 4 vCPUs (Intel Xeon).", "icet and the learned potential PET-OMat, search for a special quasirandom structure, and its relaxation to start DFT from (56 atoms): 31 s on 4 vCPUs (Intel Xeon).", "HSE06 single point with band energies, 3 runs (56 atoms, 8 k-points): from 2.8 min (bands at 1 k-point) to 3.0 min (bands at 15 k-points) on 32 vCPUs, summing to 8.7 min.", "HSE06 single point (56 atoms, 8 k-points): 2.6 min on 32 vCPUs (Intel Xeon).", "Together these used 15 vCPU-hours.", "Its runs, timed or not, include those on its pure end members."]}}